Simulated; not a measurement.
{"formula": "Ba2InGaO5", "space_group": "Imma", "property": "spin–orbit splittings at the band edges", "method": {"name": "r²SCAN with spin–orbit coupling", "program": "dft", "known_error": "In our tests on 11 semiconductors with no atom heavier than tellurium, r²SCAN's split-off energies were typically 5% under the measured ones (in Carrier and Wei, arXiv:cond-mat/0403409), while its gaps are usually too narrow, and its spin splittings have had only one test against measurement (Sakano et al., arXiv:1205.3005)."}, "notes": ["The bands, and so the gap, were made self-consistent with spin–orbit coupling, with no atom moved.", "The crystal has an inversion, which with time reversal keeps every level twofold, so no band's spins are split.", "Coordinates of k are in the reciprocal axes of the conventional cell.", "The remaining notes are on the crystal's structure and ground state.", "The gap of an oxide of Zn, Cd, In or tetravalent Sn in r²SCAN is often half the real one."], "structure": {"cell": {"a": 5.939, "b": 15.535, "c": 6.136}, "sites": [["Ba", "8h", 0, 0.1191, 0.5057], ["In", "4a", 0, 0, 0], ["Ga", "4e", 0, 0.25, 0.0651], ["O", "4c", 0.25, 0.25, 0.25], ["O", "8g", 0.25, 0.0113, 0.25], ["O", "8h", 0, 0.1459, 0.9296]], "relaxed_in": "r²SCAN", "starting_structure": "a calculated one from the Materials Project"}, "values": {"r²SCAN_gap_without_the_coupling_eV": 2.11, "r²SCAN_gap_with_the_coupling_eV": 2.11, "valence_top_at": "zone-boundary point k = (0, 1, 0)", "conduction_bottom_at": "Γ", "valence_spin_splitting_meV": 0, "valence_spin_splitting_coefficient_α_eV_Å": 0, "conduction_spin_splitting_meV": 0, "conduction_spin_splitting_coefficient_α_eV_Å": 0}, "ground_state": {"method": "r²SCAN", "program": "dft", "energy_above_hull_meV_per_atom": 0, "magnetic_order": "none"}, "notes_on_the_results": {"notes": ["Without the coupling, neither edge is a threefold level that lies clear of the other bands, so no split-off energy is given.", "The remaining notes are on the crystal's structure and ground state.", "The crystal's relaxation began in space group Ima2 with 18 atoms in the primitive cell, and ended within 0.03 Å of the higher symmetry of space group Imma."]}, "run_times": {"this_property": ["r²SCAN+SOC single point with band energies (18 atoms, 32 k-points, with a search for the band edges): 2.4 min on 16 vCPUs (AMD EPYC)."]}}